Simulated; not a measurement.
{"formula": "Mg8ZnAl2", "space_group": "Immm", "property": "electric field gradients and quadrupole couplings", "method": {"name": "r²SCAN", "program": "dft", "known_error": "In our tests on 74 crystals, 83 quadrupole couplings of various elements lay typically 10% from the measured ones, and within 25% four times in five, though small ones can be far off."}, "notes": ["The gradients are for atoms at rest. Vzz is the tensor's principal value of largest size. A coupling is the size of eQVzz/h, for the isotope's tabulated quadrupole moment Q (Stone, IAEA, INDC(NDS)-0833, 2021). A site's number counts its element's sites in the structure's order."], "caution": "Some of these results are doubtful; see the notes after them.", "structure": {"cell": {"a": 4.853, "b": 6.509, "c": 14.415}, "sites": [["Mg", "4g", 0, 0.2568, 0], ["Mg", "4i", 0, 0, 0.1798], ["Mg", "8l", 0, 0.2372, 0.3574], ["Zn", "2b", 0, 0.5, 0.5], ["Al", "4j", 0.5, 0, 0.3188]], "relaxed_in": "r²SCAN", "starting_structure": "a calculated one from the Alexandria database"}, "values": {"sites": {"Mg1": {"Vzz_1e21_V_per_m2": -0.32, "asymmetry": 0.7, "isotope": "25Mg", "quadrupole_coupling_size_MHz": 1.56, "highest_NQR_line_MHz": 0.434}, "Mg2": {"Vzz_1e21_V_per_m2": 0.08, "asymmetry": 0.71, "isotope": "25Mg", "quadrupole_coupling_size_MHz": 0.381, "highest_NQR_line_MHz": 0.106}, "Mg3": {"Vzz_1e21_V_per_m2": 1.0, "asymmetry": 0.85, "isotope": "25Mg", "quadrupole_coupling_size_MHz": 4.8, "highest_NQR_line_MHz": 1.3}, "Zn": {"Vzz_1e21_V_per_m2": -1.93, "asymmetry": 0.25, "isotope": "67Zn", "quadrupole_coupling_size_MHz": 5.7, "highest_NQR_line_MHz": 1.69}, "Al": {"Vzz_1e21_V_per_m2": -0.47, "asymmetry": 0.78, "Vzz_axis": "along a", "isotope": "27Al", "quadrupole_coupling_size_MHz": 1.68, "highest_NQR_line_MHz": 0.462}}}, "ground_state": {"method": "r²SCAN", "program": "dft", "energy_above_hull_meV_per_atom": 45, "magnetic_order": "none"}, "notes_on_the_results": {"notes": ["At Al, a coarser mesh of k-points changes the gradient by 11%.", "By Löwdin's projections, Al's p orbital along the axis of Vzz holds 1.28 electrons, and the two across it 1.27 each on average. These counts move charge from anions to cations, so they compare only between sites with like neighbours, and to about 0.03 electron. In our tests an imbalance of under 0.2 electron followed the gradient poorly.", "At Mg1, Mg2, Mg3 and Zn, a coarser mesh of k-points may change the gradient by up to a quarter, or by 0.04 × 10²¹ V/m² where it is small.", "Where the asymmetry is near 1, Vzz's sign and axis say little."]}, "run_times": {"this_property": ["r²SCAN single point with electric field gradients, 2 runs (11 atoms): 7 s (432 k-points) and 11 s (960 k-points) on 16 vCPUs (AMD EPYC).", "r²SCAN single point (11 atoms, 432 k-points): 9 s on 16 vCPUs (AMD EPYC).", "Together these used 7.2 vCPU-minutes."]}}